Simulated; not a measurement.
{"formula": "GeI2", "space_group": "P-3m1", "property": "relaxed structure and ground state", "method": {"name": "vdW-DF-cx", "program": "VASP 6.6.1", "in_general": "The crystal is relaxed with density functional theory in VASP, a plane-wave PAW code, using vdW-DF-cx, a nonlocal van der Waals functional, with spin. DFT starts from a learned potential's guess (PET-MAD or PET-OMat) where that lies near the starting structure, and from the starting structure too where the guess goes far. A few collinear magnetic orders are tried wherever a moment survives, and the relaxation keeps the starting symmetry unless such an order lowers it. All this is at 0 K, for perfectly ordered crystals, without zero-point energy, spin–orbit coupling or a Hubbard U. VASP gives the energies, forces and stresses, and our own optimiser moves the atoms and the cell, with the stress corrected for the finite cutoff.", "caveats": ["Spin–orbit coupling, which is left out, may narrow this gap. In our tests on 207 iodides, pooled over methods from PBE and r²SCAN to hybrids and G₀W₀, it took 0.2 eV off the gap in the median, and up to 0.5."]}, "values": {"volume_Å3_per_atom": 34.83, "density_g_per_cm3": 5.19, "formation_energy_eV_per_atom": -0.335, "band_gap_eV": 1.88, "least_direct_gap_eV": 1.89, "magnetic_order": "none"}, "structure": {"cell": {"a": 4.199, "c": 6.841}, "sites": [["Ge", "1a", 0, 0, 0], ["I", "2d", "1/3", "2/3", 0.2569]], "relaxed_in": "vdW-DF-cx", "starting_structure": "a calculated one from the Materials Cloud three-dimensional crystals database, as copied in the data set Massive Atomic Diversity", "before_relaxation": {"space_group": "P-3m1", "cell": {"a": 4.191, "c": 6.873}, "sites": [["Ge", "1a", 0, 0, 0], ["I", "2d", "1/3", "2/3", 0.252]]}}, "notes_on_the_results": {"notes": ["Relaxed GeI₂: space group P-3m1, 3 atoms in the primitive cell, 34.83 Å³ per atom, 5.19 g/cm³", "Neighbours: Ge has 6 I at 2.99 Å [GeI₆ octahedron]. I has 3 Ge at 2.99 Å.", "The strongest bonds, judged by their lengths, form layers, and the shortest contact between those is I–I at 4.12 Å.", "Formation energy: −0.335 eV per atom, from Ge (space group Fd-3m) and solid I₂ (space group Cmce).", "Magnetism: no moments survive from a start with parallel spins.", "Band gap (vdW-DF-cx): 1.88 eV, indirect, from a point near k = (0.08, 0, 0.46) to A. At their nearest, the two edges' k-points lie 0.14 Å⁻¹ apart. The least direct gap is 1.89 eV, at A. Spin–orbit coupling, which is left out, may narrow this gap. In our tests on 207 iodides, pooled over methods from PBE and r²SCAN to hybrids and G₀W₀, it took 0.2 eV off the gap in the median, and up to 0.5. Here k is in the reciprocal axes of the conventional cell."]}, "run_times": {"this_calculation": ["VASP, vdW-DF-cx single point (3 atoms, 75 k-points, spin-polarised, light settings): 17 s on 16 vCPUs (Intel Xeon).", "The learned potential PET-OMat, finite-difference Hessian to precondition DFT's relaxation, 2 runs (3 atoms): 9 to 10 s each on 4 vCPUs (AMD EPYC).", "VASP, vdW-DF-cx relaxation, 2 runs (3 atoms): 48 s (240 k-points, 3 steps) and 67 s (75 k-points, 5 steps) on 16 vCPUs (Intel Xeon).", "VASP, vdW-DF-cx single point with band energies, 6 runs (3 atoms, 144 k-points): from 21 s (bands at 10 k-points) to 65 s (bands at 162 k-points) on 16 vCPUs (AMD EPYC), summing to 3.6 min.", "Together these used 94 vCPU-minutes."]}}